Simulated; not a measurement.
{"title": "Si₂H₆(g) → Si₂H₅* + H*, at the two atoms of one dimer (bare Si and bare Ge) on Si₀.₇₅Ge₀.₂₅(001)-2×1, strained to the lattice of Si (−1.0%)", "sort": "dissociative adsorption", "process": "epitaxy on Si₀.₇₅Ge₀.₂₅ from the vapour, or its doping, pretreatment or contamination", "equation": "Si₂H₆(g) → Si₂H₅* + H*", "surface": "Si₀.₇₅Ge₀.₂₅(001)-2×1, strained to the lattice of Si (−1.0%): rows of dimers, eight to a cell. It is clean. The site is the two atoms of one dimer (Si and Ge), which are bare. In the equation, * marks a group on the surface.", "molecules": ["disilane"], "series": [{"series": "dissociative adsorption, as the crystal changes (reaction: Si₂H₆(g) → Si₂H₅* + H*; face: (001)-2×1; cover of the other sites: none; strain: that of growth on Si; at the two atoms of one dimer (bare Si and bare Ge))", "what_changes": "the crystal", "here": "Si₀.₇₅Ge₀.₂₅"}, {"series": "dissociative adsorption, as the site's atoms change (reaction: Si₂H₆(g) → Si₂H₅* + H*; crystal: Si₀.₇₅Ge₀.₂₅; face: (001)-2×1; cover of the other sites: none; site: the two atoms of one dimer; strain: that of growth on Si)", "what_changes": "the site's atoms", "here": "at the two atoms of one dimer (bare Si and bare Ge)"}, {"series": "dissociative adsorption, as the reaction changes (crystal: Si₀.₇₅Ge₀.₂₅; face: (001)-2×1; cover of the other sites: none; strain: that of growth on Si; at the two atoms of one dimer (bare Si and bare Ge))", "what_changes": "the reaction", "here": "Si₂H₆(g) → Si₂H₅* + H*"}], "method": {"slab": "The slab has 7 atomic layers, and was built, before its strain, at the weighted mean of the r²SCAN+rVV10 lattice constants of Si and Ge. Its atoms are in one fixed random arrangement, apart from the site's, and other arrangements would give other values. Its lowest two layers are held, as is the underside's ending of H. The top's reconstruction and cover were chosen, and weren't tested against others. For this record DFT relaxed all but the 64 held atoms of the slab's 144 (Ge₂₈Si₈₄H₃₂), in a periodic cell of 15.37 by 15.37 Å at 90° (2.36 nm²) that is 27.5 Å high.", "dft": "Plane-wave PAW DFT in our DFT code, with a cutoff of 510 eV (around which the plane waves fade out), the single k-point (0.25, 0.25), Gaussian smearing of 0.02 eV and a dipole correction. Each gas is one molecule in a box, at the same cutoff. Structures were converged on r²SCAN+rVV10's own forces, to 0.03 eV/Å unless a doubt says otherwise, by our optimiser, in which a learned potential only chooses the next point. Each energy is then a single point with a search for lower electronic states, magnetic ones included. The values in HSE06-D3(BJ), rev-vdW-DF2 and RPBE are such single points on r²SCAN+rVV10's structures, and not those methods' own minima or saddles. RPBE has no dispersion term, so can put a state that dispersion binds, as it does a large adsorbed molecule, far too high.", "search": "Paths were searched with the potential PET-MAD (PET-MAD-S 1.6, learned from r²SCAN without spin), with D3(BJ) added. From 2 choices of reacting atoms it relaxed 216 poses with the bonds half made, tried to climb from 36 of them to saddles, and drove the bonds from 20 other starts, and found 8 paths, repeats included. The choices were of these sorts: Si₂H₅ goes to the Si atom and H to the Ge atom; Si₂H₅ goes to the Ge atom and H to the Si atom. Some of those tries were on this slab with its other bare atoms of group IV capped by H, since the potential can let them catch the fragments. A saddle from there was only a first guess on the bare slab. 3 of the lowest paths were then tried in DFT. The record gives one that runs downhill from the gas if there is one, and otherwise the lowest, preferring those without side reactions. Each saddle has a negative curvature in DFT, and was followed down on both sides. A lower path, or another reaction altogether, may exist. Any barrier between the gas and the path's start wasn't searched for in DFT.", "zero_point_terms": "They are harmonic, from the vibrations of 14 atoms at and around the reacting bonds, with all the others held. Each is for r²SCAN+rVV10's own states, and needn't suit a method whose value is between others.", "warnings": "The optimiser's points go through the program's interface for dynamics, which can warn of a trajectory's energy whenever the search jumps to an unrelated structure. A real change of electronic state at a given structure shows against its single point, and is then listed as a doubt."}, "known_errors": ["This sort of step missed our check against measurements. Against 3 measured activation energies of hydrides' and HCl's sticking on Si(001) and Ge(001), with zero-point terms added and the lowest of our mechanisms for each, r²SCAN+rVV10 was off by 0.33 eV on average (98% of their mean size), and too low in each. On the same structures the error was 0.26 eV (77%) in HSE06-D3(BJ), 0.21 eV (62%) in rev-vdW-DF2, 0.19 eV (57%) in RPBE. An apparent activation energy of sticking is only a rough measure of the saddle's energy from the gas.", "In 94 random steps of this kind, a second search with two to four times the tries found a path more than 0.1 eV lower, or one with no barrier, in 6, where barriers averaged 1.0 eV. Six slower ones hadn't ended, and neither search can find a mechanism that wasn't among its routes.", "On our structures, mostly of non-metals, VASP's single points repeated 133 of r²SCAN+rVV10's barriers to 0.008 eV on average (1% of their mean size), and 159 reaction energies to 0.012 eV (1%). A finer k-mesh moved such values by under 0.01 eV on average (under 1%), and by 0.17 eV at most.", "Energies are electronic ones, extrapolated to no smearing, with no zero-point, thermal or entropy terms and no spin–orbit coupling. They hold for this slab and coverage, and the slab's size wasn't varied for this case."], "doubts": ["Some of these results are doubtful; see the notes after them."], "reacting_bonds": {"site_and_mechanism": "Si₂H₅ goes to the Ge atom and H to the Si atom", "bonds_to_form": ["Si146–Ge12", "H147–Si11"], "bonds_to_break": ["Si146–H147"]}, "outcome": "One saddle was found on the path.", "values": [{"quantity": "barrier", "definition": "The energy of the saddle less that of the adsorbed complex. The path itself starts 0.08 eV above the latter, and no barrier between those two was calculated.", "eV": {"r²SCAN+rVV10": 0.28, "HSE06-D3(BJ)": 0.35, "rev-vdW-DF2": 0.38, "RPBE": 0.32}, "agreement": "The slab's 3 methods with dispersion span 0.10 eV, or 36% of r²SCAN+rVV10's value.", "zero_point_term_to_add_eV": {"r²SCAN+rVV10": -0.02}}, {"quantity": "saddle's energy from the gas", "definition": "The energy of the saddle less that of the reactants apart. It's negative where the saddle lies below the gas's level.", "eV": {"r²SCAN+rVV10": -0.36, "HSE06-D3(BJ)": -0.48, "rev-vdW-DF2": -0.21, "RPBE": 0.46}, "agreement": "The slab's 3 methods with dispersion agree on the sign, and span 0.27 eV, or 75% of r²SCAN+rVV10's value. RPBE, without dispersion, has the opposite sign to r²SCAN+rVV10.", "zero_point_term_to_add_eV": {"r²SCAN+rVV10": 0.0}}, {"quantity": "reverse barrier", "definition": "The energy of the saddle less that of the path's end.", "eV": {"r²SCAN+rVV10": 1.8, "HSE06-D3(BJ)": 1.84, "rev-vdW-DF2": 1.64, "RPBE": 1.6}, "agreement": "The slab's 3 methods with dispersion span 0.20 eV, or 11% of r²SCAN+rVV10's value.", "zero_point_term_to_add_eV": {"r²SCAN+rVV10": -0.03}}, {"quantity": "largest rise", "definition": "Each method's own largest rise from one state to a later one, between the reactants and the products, among the states that it calculated. In r²SCAN+rVV10 it's from the adsorbed complex to the saddle.", "eV": {"r²SCAN+rVV10": 0.28, "HSE06-D3(BJ)": 0.35, "rev-vdW-DF2": 0.38, "RPBE": 0.46}, "agreement": "The slab's 3 methods with dispersion span 0.10 eV, or 36% of r²SCAN+rVV10's value.", "zero_point_term_to_add_eV": {"r²SCAN+rVV10": -0.02}}, {"quantity": "adsorption energy", "definition": "The energy of the adsorbed complex less that of the reactants apart. It's negative where the gas binds, before it reacts. Only places near the reacting sites were searched.", "eV": {"r²SCAN+rVV10": -0.64, "HSE06-D3(BJ)": -0.83, "rev-vdW-DF2": -0.59, "RPBE": 0.15}, "agreement": "The slab's 3 methods with dispersion agree on the sign, and span 0.24 eV, or 38% of r²SCAN+rVV10's value. RPBE, without dispersion, has the opposite sign to r²SCAN+rVV10.", "zero_point_term_to_add_eV": {"r²SCAN+rVV10": 0.02}}, {"quantity": "reaction energy", "definition": "The energy of the path's end less that of the reactants apart. It's negative where the step releases energy. The product is the minimum in which this path ends, and may not be the lowest.", "eV": {"r²SCAN+rVV10": -2.17, "HSE06-D3(BJ)": -2.32, "rev-vdW-DF2": -1.85, "RPBE": -1.13}, "agreement": "The slab's 3 methods with dispersion agree on the sign, and span 0.47 eV, or 22% of r²SCAN+rVV10's value. RPBE, without dispersion, has the same sign as r²SCAN+rVV10.", "zero_point_term_to_add_eV": {"r²SCAN+rVV10": 0.03}}, {"quantity": "reaction energy to the lowest product found", "definition": "The same equation's energy, to the lowest product of a separate search over sites and conformers, which a learned potential proposed and DFT relaxed. No path to that product was calculated. This case's series take this value. Its route or site, before it relaxed: Si₂H₅ goes to the Ge atom and H to the Si atom. In it Si11 is bonded to H147, Si27, Ge23 and Ge12; Ge12 is bonded to Si146, Si24, Si28 and Si11; Si146 is bonded to H148, H149, Si145 and Ge12; H147 is bonded to Si11.", "eV": {"r²SCAN+rVV10": -2.24, "HSE06-D3(BJ)": -2.37, "rev-vdW-DF2": -1.92, "RPBE": -1.22}, "agreement": "The slab's 3 methods with dispersion agree on the sign, and span 0.45 eV, or 20% of r²SCAN+rVV10's value. RPBE, without dispersion, has the same sign as r²SCAN+rVV10."}], "rate_constants": {"about": "log₁₀ of rates in s⁻¹ over one saddle at one site, by harmonic transition-state theory. Each takes its method's energies, and r²SCAN+rVV10's quantum vibrations of the atoms that the zero-point terms cover, with those under 50 cm⁻¹ raised to that. The spread is that of the methods with dispersion. It isn't the whole error, since tunnelling, other paths, anharmonic motion and the other atoms' entropy are left out. None is given where a barrier is too low for the theory, or from a molecule that the method binds by under 3kT. They haven't been checked against measurements, and aren't rates of growth or etching.", "tables": [{"of": "From the gas over the saddle. It's for a free site and an ideal gas at 1 Torr, and holds while adsorbed molecules mostly desorb again. None is given where they would mostly fill the site.", "rates": [{"celsius": 400, "log10_per_second": {"r²SCAN+rVV10": 3.4, "HSE06-D3(BJ)": 4.2, "rev-vdW-DF2": 2.3, "RPBE": -2.8}, "spread_in_decades": 1.9}, {"celsius": 600, "log10_per_second": {"r²SCAN+rVV10": 2.9, "HSE06-D3(BJ)": 3.6, "rev-vdW-DF2": 2.0, "RPBE": -1.9}, "spread_in_decades": 1.6}, {"celsius": 800, "log10_per_second": {"r²SCAN+rVV10": 2.6, "HSE06-D3(BJ)": 3.2, "rev-vdW-DF2": 1.9, "RPBE": -1.3}, "spread_in_decades": 1.3}, {"celsius": 1000, "log10_per_second": {"r²SCAN+rVV10": 2.5, "HSE06-D3(BJ)": 2.9, "rev-vdW-DF2": 1.9, "RPBE": -0.8}, "spread_in_decades": 1.0}]}, {"of": "From the adsorbed complex over the saddle. The molecule can desorb instead, so this doesn't rank gases by how readily they react.", "rates": [{"celsius": 400, "log10_per_second": {"r²SCAN+rVV10": 9.7, "HSE06-D3(BJ)": 9.1, "rev-vdW-DF2": 9.0, "RPBE": null}, "spread_in_decades": 0.7}, {"celsius": 600, "log10_per_second": {"r²SCAN+rVV10": 10.1, "HSE06-D3(BJ)": 9.7, "rev-vdW-DF2": 9.5, "RPBE": null}, "spread_in_decades": 0.6}, {"celsius": 800, "log10_per_second": {"r²SCAN+rVV10": 10.4, "HSE06-D3(BJ)": 10.0, "rev-vdW-DF2": 9.9, "RPBE": null}, "spread_in_decades": 0.5}, {"celsius": 1000, "log10_per_second": {"r²SCAN+rVV10": 10.6, "HSE06-D3(BJ)": 10.3, "rev-vdW-DF2": 10.2, "RPBE": null}, "spread_in_decades": 0.4}]}, {"of": "Backwards from the path's end over the saddle.", "rates": [{"celsius": 400, "log10_per_second": {"r²SCAN+rVV10": -0.5, "HSE06-D3(BJ)": -0.8, "rev-vdW-DF2": 0.7, "RPBE": 1.0}, "spread_in_decades": 1.5}, {"celsius": 600, "log10_per_second": {"r²SCAN+rVV10": 2.5, "HSE06-D3(BJ)": 2.3, "rev-vdW-DF2": 3.5, "RPBE": 3.7}, "spread_in_decades": 1.2}, {"celsius": 800, "log10_per_second": {"r²SCAN+rVV10": 4.5, "HSE06-D3(BJ)": 4.3, "rev-vdW-DF2": 5.2, "RPBE": 5.4}, "spread_in_decades": 0.9}, {"celsius": 1000, "log10_per_second": {"r²SCAN+rVV10": 5.8, "HSE06-D3(BJ)": 5.6, "rev-vdW-DF2": 6.4, "RPBE": 6.6}, "spread_in_decades": 0.8}]}]}, "notes": ["HSE06-D3(BJ)'s values are less sure, since the program warned of the surface before the step, the saddle, the path's end and the adsorbed complex (dispersion reference change)."], "states": {"about": "All of these are r²SCAN+rVV10's, unless a key names another method. An atom's number is its place in the cell, and a bonded neighbour is any atom within about 1.3 times the sum of the covalent radii, which at a saddle can be a mere contact. Energies count from the surface before the step, with any arriving gas far away. An imaginary wavenumber is from DFT's curvature along a direction that the optimiser's model gave, so its size is a lower limit. Stiff vibrations are the harmonic ones above 1300 cm⁻¹, of the atoms around the reacting bonds alone. Bader's charges are left out where their basins were doubtful, and on a slab with covalent bonds between like atoms, where their signs can mislead. Löwdin's are on another scale, and are too positive by the electrons that their orbitals miss, as their mean shows. A slab's gap and edges are those of the whole thin slab at its k-points, surface states and underside included, so they aren't the material's own. Those points omit Γ, so they can overstate even the slab's gap, and serve only to compare states. Where a molecule has no bound empty level, its LUMO is a state of its box. The dipole is the whole cell's, and is positive where its positive end is on top.", "in_order": [{"state": "the surface before the step", "is": "a minimum", "bonded_neighbours_Å": {"Si11": "Si27 2.32, Ge23 2.35, Ge12 2.43", "Ge12": "Si11 2.43, Si28 2.46, Si24 2.47"}, "loewdin_charges_e": {"Si11": 0.28, "Ge12": -0.16, "mean of all atoms": 0.04}, "gap_eV": {"r²SCAN+rVV10": 0.7, "HSE06-D3(BJ)": 1.08}, "band_edges_from_the_vacuum_eV": {"r²SCAN+rVV10": {"highest_filled": -5.33, "lowest_empty": -4.63}, "HSE06-D3(BJ)": {"highest_filled": -5.48, "lowest_empty": -4.4}}, "dipole_e_Å": -0.25}, {"state": "the arriving gas", "is": "a molecule of Si₂H₆", "lengths_Å": {"Si146–H147": 1.48}, "stiff_vibrations_per_cm": [2209, 2214, 2215, 2216, 2224, 2225], "bonded_neighbours_Å": {"Si146": "H149 1.48, H148 1.48, H147 1.48, Si145 2.34", "H147": "Si146 1.48"}, "loewdin_charges_e": {"Si146": 0.4, "H147": -0.07, "mean of all atoms": 0.05}, "homo_lumo_gap_eV": {"r²SCAN+rVV10": 7.19, "HSE06-D3(BJ)": 7.45}}, {"state": "the adsorbed complex", "is": "a minimum off the path, the lowest that was found with the gas whole, which may lie at another site", "energy_eV": -0.64, "lengths_Å": {"Si146–H147": 1.56, "H147–Si11": 1.79, "Si146–Si11": 3.15}, "stiff_vibrations_per_cm": [1831, 2208, 2216, 2223, 2231, 2251], "bonded_neighbours_Å": {"Si11": "H147 1.79, Si27 2.33, Ge23 2.38, Ge12 2.48", "Si146": "H149 1.48, H148 1.48, H147 1.56, Si145 2.34", "H147": "Si146 1.56, Si11 1.79"}, "loewdin_charges_e": {"Si11": 0.27, "Si146": 0.5, "H147": -0.09, "mean of all atoms": 0.04}, "gap_eV": {"r²SCAN+rVV10": 0.72, "HSE06-D3(BJ)": 1.1}, "dipole_e_Å": 0.1}, {"state": "the path's start", "is": "a minimum", "energy_eV": -0.57, "lengths_Å": {"Si146–Ge12": 3.55, "H147–Si11": 1.76, "Si146–H147": 1.57}}, {"state": "the saddle", "is": "a saddle", "energy_eV": -0.36, "lengths_Å": {"Si146–Ge12": 2.84, "H147–Si11": 1.58, "Si146–H147": 1.79}, "angles_deg": {"H147–Si146–Ge12": 85, "Si146–H147–Si11": 106}, "imaginary_wavenumber_per_cm": 115, "stiff_vibrations_per_cm": [1754, 1799, 2147, 2193, 2219, 2224], "bonded_neighbours_Å": {"Si11": "H147 1.58, Si27 2.33, Si146 2.69, Ge23 2.42, Ge12 2.51", "Ge12": "Si28 2.42, Si24 2.46, Si11 2.51, Si146 2.84", "Si146": "H148 1.48, H149 1.49, H147 1.79, Si145 2.35, Si11 2.69, Ge12 2.84", "H147": "Si11 1.58, Si146 1.79"}, "loewdin_charges_e": {"Si11": 0.2, "Ge12": -0.24, "Si146": 0.46, "H147": -0.02, "mean of all atoms": 0.04}, "gap_eV": {"r²SCAN+rVV10": 0.76, "HSE06-D3(BJ)": 1.14}, "dipole_e_Å": 0.06, "other_bonds_since_the_reactants": "Si16–H150 formed"}, {"state": "the path's end", "is": "a minimum", "energy_eV": -2.17, "lengths_Å": {"Si146–Ge12": 2.38, "H147–Si11": 1.49, "Si146–H147": 3.97}, "stiff_vibrations_per_cm": [1795, 2154, 2181, 2185, 2210, 2220], "bonded_neighbours_Å": {"Si11": "H147 1.49, Si27 2.34, Ge23 2.39, Ge12 2.44", "Ge12": "Si146 2.38, Si28 2.40, Si24 2.40, Si11 2.44", "Si146": "H149 1.48, H148 1.49, Si145 2.35, Ge12 2.38", "H147": "Si11 1.49"}, "loewdin_charges_e": {"Si11": 0.2, "Ge12": -0.09, "Si146": 0.3, "H147": -0.05, "mean of all atoms": 0.04}, "gap_eV": {"r²SCAN+rVV10": 0.74, "HSE06-D3(BJ)": 1.12}, "dipole_e_Å": 0.06, "other_bonds_since_the_reactants": "Si16–H150 formed"}]}, "structures": {"about": "Positions in Å of the reacting groups and the atoms that hold them, with the vacuum along +z. The slab is periodic in its plane, so two bonded atoms may be printed a cell apart. The minima and saddles are r²SCAN+rVV10's.", "the path's start": "Si11 8.62 7.76 14.87; Ge12 11.01 7.67 15.52; Si16 10.52 11.50 14.69; Ge23 7.79 5.69 14.03; Si24 11.43 5.83 13.96; Si27 7.85 9.74 13.91; Si28 11.44 9.50 13.94; Si145 9.95 9.54 18.43; Si146 8.34 7.93 17.85; H147 7.78 8.09 16.39; H148 8.81 6.53 17.92; H149 7.06 8.08 18.58; H150 10.68 10.10 17.27; H151 9.26 10.63 19.17; H152 10.90 8.85 19.34", "the saddle": "Si11 8.55 7.79 14.93; Ge12 11.01 7.76 15.41; Si16 10.56 11.48 14.82; Ge23 7.83 5.67 14.01; Si24 11.43 5.82 13.97; Si27 7.85 9.75 13.88; Si28 11.39 9.54 13.82; Si145 10.73 10.27 17.74; Si146 9.17 8.54 17.43; H147 7.93 7.81 16.38; H148 9.59 7.31 18.16; H149 7.92 9.05 18.07; H150 11.29 10.93 16.46; H151 10.15 11.42 18.48; H152 11.95 9.76 18.42", "the path's end": "Si11 8.34 7.77 15.14; Ge12 10.78 7.72 15.16; Si16 10.53 11.51 14.86; Ge23 7.81 5.73 14.01; Si24 11.43 5.76 13.93; Si27 7.84 9.72 13.94; Si28 11.40 9.60 13.82; Si145 12.24 10.50 17.30; Si146 11.75 8.20 17.28; H147 7.87 7.79 16.56; H148 13.07 7.54 17.47; H149 10.87 7.87 18.43; H150 11.14 11.32 16.56; H151 12.26 11.17 18.62; H152 13.47 10.81 16.53"}, "notes_on_the_results": {"doubts": ["The program warned of the lowest product in HSE06-D3(BJ) (dispersion reference change)."]}, "run_times": ["relaxations with the learned potential PET-MAD and D3(BJ) (144 atoms): 68 s on 8 vCPUs (Intel Xeon).", "r²SCAN+rVV10 relaxation in our DFT code, with the learned potential PET-MAD choosing the steps, 11 runs (144 to 152 atoms): 77 to 180 s each on 16 vCPUs (AMD EPYC, Intel Xeon).", "r²SCAN+rVV10 single point in our DFT code, with a search for lower electronic states, 14 runs (144 to 152 atoms): 171 to 506 s each on 16 vCPUs (AMD EPYC, AMD EPYC 9755, Intel Xeon).", "search for the step's paths with the learned potential PET-MAD and D3(BJ), 2 runs (152 to 166 atoms): 1,942 to 2,766 s each on 16 vCPUs (Intel Xeon).", "r²SCAN+rVV10 relaxation of a molecule in our DFT code, with the learned potential PET-MAD choosing the steps (8 atoms): 16 s on 8 vCPUs (AMD EPYC).", "r²SCAN+rVV10 single point of a molecule in our DFT code, with a search for lower electronic states (8 atoms): 25 s on 8 vCPUs (AMD EPYC).", "r²SCAN+rVV10 search for saddles and their ends in our DFT code, with the learned potential PET-MAD choosing the steps (152 atoms): 1,796 s on 16 vCPUs (AMD EPYC).", "search for the lowest product with the learned potential PET-MAD and D3(BJ) (152 atoms): 516 s on 16 vCPUs (AMD EPYC).", "rev-vdW-DF2 single point in our DFT code, with a search for lower electronic states, 2 runs (144 to 152 atoms): 125 to 198 s each on 16 vCPUs (AMD EPYC, AMD EPYC 9755).", "RPBE single point in our DFT code, with a search for lower electronic states, 2 runs (144 to 152 atoms): 105 to 152 s each on 16 vCPUs (AMD EPYC, AMD EPYC 9755).", "HSE06-D3(BJ) single point in our DFT code, with a search for lower electronic states (152 atoms): 31 s on one H100.", "rev-vdW-DF2 single point of a molecule in our DFT code, with a search for lower electronic states (8 atoms): 11 s on 8 vCPUs (AMD EPYC).", "RPBE single point of a molecule in our DFT code, with a search for lower electronic states (8 atoms): 6 s on 8 vCPUs (AMD EPYC).", "HSE06-D3(BJ) single point of a molecule in our DFT code, with a search for lower electronic states (8 atoms): 13 s on 8 vCPUs (AMD EPYC).", "HSE06-D3(BJ) single point in our DFT code, with a search for lower electronic states (144 atoms): 23 s on one H200.", "rev-vdW-DF2 single points on 3 structures in our DFT code, with a search for lower electronic states (152 atoms): 370 s on 16 vCPUs (AMD EPYC).", "RPBE single points on 3 structures in our DFT code, with a search for lower electronic states (152 atoms): 388 s on 16 vCPUs (AMD EPYC).", "HSE06-D3(BJ) single points on 3 structures in our DFT code, with a search for lower electronic states (152 atoms): 71 s on one H200.", "r²SCAN+rVV10 force constants by finite differences in our DFT code, 4 runs (144 to 152 atoms): 752 to 1,843 s each on 16 vCPUs (AMD EPYC).", "r²SCAN+rVV10 force constants by finite differences in our DFT code (8 atoms): 80 s on 8 vCPUs (AMD EPYC)."]}